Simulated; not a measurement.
{"formula": "MnSe", "space_group": "Amm2", "property": "effective masses", "method": {"name": "r²SCAN without spin–orbit coupling or phonons, as the bare bands' conductivity masses, averaged over each edge's carriers at 300 K", "program": "The DFT code and BoltzTraP2 26.3.1", "known_error": "We have no test on magnets, whose masses depend strongly on the functional."}, "notes": ["A carrier's mass is the harmonic mean over directions.", "The distance to the next band is the least at one k-point, among the states within 0.1 eV of the edge.", "The moments are held in their order, which a real crystal may have lost at 300 K. Another order, even of nearly the same energy, can halve or double a heavy mass.", "Values are capped at 50 mₑ. A heavier mass is only rough, and the interpolation's noise can make it far too light.", "The remaining notes are on the crystal's structure and ground state.", "The competing phase MnSe in space group F-43m has its ions in tetrahedra, and isn't the usual form, which is rock salt.", "r²SCAN can choose the wrong magnetic order, or give one to a crystal that really has none."], "caution": "Some of these results are doubtful; see the notes after them.", "values": {"electron_mass_mₑ": 0.89, "electron_masses_by_direction_mₑ": {"along a": 0.57, "along b": 1.2, "along c": 1.3}, "electron_density_of_states_mass_mₑ": 0.87, "effective_density_of_conduction_states_at_300_K_per_cm3": 2e+19, "distance_to_the_next_conduction_band_of_its_spin_eV": 0.18, "hole_mass_mₑ": 0.94, "hole_masses_by_direction_mₑ": {"along a": 0.33, "along c": 8.2, "along b": "over 50"}, "hole_density_of_states_mass_mₑ": 2.8, "effective_density_of_valence_states_at_300_K_per_cm3": 1.2e+20, "distance_to_the_next_valence_band_of_its_spin_eV": 0.33}, "structure": {"cell": {"a": 3.775, "b": 11.576, "c": 6.54}, "sites": [["Mn", "2a", 0, 0, 0], ["Mn", "4e", 0.5, 0.2047, 0.0919], ["Se", "2b", 0.5, 0, 0.2523], ["Se", "4d", 0, 0.1849, 0.8098]], "relaxed_in": "r²SCAN", "starting_structure": "a calculated one from the Alexandria database"}, "ground_state": {"method": "r²SCAN", "program": "dft", "energy_above_hull_meV_per_atom": 114, "magnetic_order": "antiferromagnetic"}, "notes_on_the_results": {"notes": ["Holes: 0.33 mₑ along a, 8.18 along c and 520 along b, with a harmonic mean of 0.94. Their density-of-states mass, with all bands and valleys, is 2.81 mₑ. At the edge's own wavevector, the next band of its spin lies 0.39 eV lower. Among the states within 0.1 eV of the edge, that vertical distance falls to about 0.33 eV.", "The gap of these bands, 1.34 eV, is well under HSE06's, 2.28, so their edges may be other states than the real ones, or have other shapes.", "The magnetic cell is twice as large as the crystal's primitive cell. That folds the bands, so the next band can be the same one, brought from another wavevector.", "The remaining notes are on the crystal's structure and ground state.", "The crystal lies 114 meV per atom above another structure of this formula, a measured one (COD 1010117) in space group F-43m.", "Another structure of this formula, a measured one (COD 1541251) in space group Fm-3m, lies 74 meV per atom below the crystal.", "Without a U, the gap in r²SCAN of a compound with moments on an open d shell can be several times too narrow."]}, "run_times": {"this_property": ["r²SCAN single point with band energies, 6 runs (12 atoms, 144 k-points, spin-polarised): from 19 s (bands at 45 k-points) to 2.0 min (bands at 320 k-points) on 16 vCPUs (AMD EPYC), summing to 6.2 min.", "BoltzTraP2, band interpolation and Boltzmann transport (12 atoms, 12 bands, 729 irreducible k-points): 21 s on 4 vCPUs (AMD EPYC).", "Together these used 1.7 vCPU-hours."]}}